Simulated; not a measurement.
{"property": "capture of carriers at a defect's level", "host": "4H-SiC", "formula": "SiC", "space_group": "P6_3mc", "defect": "Cl on a site of C next to a vacancy of Si", "symbol": "Cl_C–v_Si", "level": "(0/-1)", "lies_on": "the hexagonal site of C and the quasi-cubic site of Si", "series": ["Capture at the levels of Cl_C–v_Si in 4H-SiC", "Capture at the (0/-1) level of Cl_C in 4H-SiC, alone and with a neighbouring defect", "Capture at the (0/-1) level of v_Si in 4H-SiC, alone and with a neighbouring defect"], "method": "Every value is calculated by DFT, and not measured, in our plane-wave PAW DFT code. Each is under its method's name: the screened hybrid HSE06; DD-r²SCAN, which is r²SCAN with a share of 1/ε∞ = 0.151 of unscreened exact exchange; the middle-range hybrid HISS; or plain r²SCAN, whose gap is too narrow. The cell has 160 sites, on r²SCAN's lattice, with a shifted 2×2×2 k-mesh and smooth cutoffs centred on 390 eV (HSE06, DD-r²SCAN, HISS and r²SCAN). Each charge's start came from a search of many sites, shapes and spins in r²SCAN and HSE06, on an earlier build. HSE06 relaxed those starts. To find two states that a downhill path joins, one charge's structure is then given the other charge and relaxed. Each method relaxed both states at those spins, and followed each along the line through the minima, with closed shells kept unpolarised. Lower electronic states were searched for at both minima's structures, and not at the other points. The points take a looser SCF tolerance than the default, which moved a test's energy by under 0.2 meV. Where the carrier leaves its orbital on the defect, the difference of the two curves is extended as a straight line. Levels have Kumagai and Oba's correction (Phys. Rev. B 89, 195205), and count from that method's own band edges. The ions beyond the cell are added, as a second vibration that a point charge displaces, to the relaxation energies, Huang–Rhys factors, light, barriers and cross-sections. Cross-sections follow Alkauskas, Yan and Van de Walle (Phys. Rev. B 90, 075202), on each method's anharmonic curves. All take HSE06's electron–phonon coupling with the bands within 26 meV of the edge, uncorrected for the cell's charge, and a point charge's Sommerfeld factor at HSE06's harmonic mean mass. That analysis is by our own code. There is no spin–orbit coupling, dispersion term, vibrational entropy or narrowing of the gap by vibrations.", "lab_check": {"result": "This kind missed most of the marks that were set before it was compared with measurements. Only its levels passed. The figures are HSE06's, mostly for Si, Ge and GaN, and no gate oxide or silicon nitride was checked.", "levels": "Passed in HSE06 and DD-r²SCAN, and missed in the other two. 55 of 57 were found, and missed by 0.13 eV on average (10% of the gap), and by up to 0.67. DD-r²SCAN's missed by 0.13, HISS's by 0.18 and r²SCAN's by 0.28. Differences within a host missed by 0.14 eV, which is 90% of their mean size, though those over 0.2 eV had the right sign in 93% of pairs. The only three in oxides (Ga₂O₃ and ZnO) were all about 0.4 eV too shallow (34 to 71% of their depth). HSE06's gaps of GaN and AlN are 8% too narrow, and the other hybrids' 5 to 16% too wide. Oxides' gaps may be further off.", "relaxation_energies": "Missed. 20 were too large by 0.17 eV on average (53% of the measured mean), as an offset and not a factor, and the other hybrids' were larger still. In GaN about 0.07 eV of that comes from how the measured ones are defined. Changes within a host were good to 28%, and those over 0.1 eV had the right sign in 96% of pairs. Ten phonon energies were 37% too low, largely as they leave out the ions beyond the cell.", "light": "Missed. All 16 energies were too low, by 0.45 eV on average (17%; DD-r²SCAN's missed by 12% and HISS's by 11%) and by up to 1.3 in ZnO, though changes over 0.2 eV within a host all had the right sign. Ten widths in GaN were within 11% on average, but their order was unreliable.", "cross_sections": "Missed badly. 30 of 44 got a value. The 16 that release under three times their relaxation energy were off by a median factor of 10, and by up to 10⁵. The other 14 were off by a median factor of about 6,000, and by up to 10¹⁰ or more, nearly all too low, as were all 7 at attractive centres.", "barriers": "Missed. The cross-sections' own had a value for only 11, which missed by 0.02 eV on average, or as much as their size. Of the 16 classical barriers on the curves, 8 were under 0.1 eV, and the rest were 0.12 to 2.3 eV. So a high barrier or a small cross-section here doesn't show that the real capture is slow."}, "known_error": "A random sample, of 69 levels of 25 defects, was repeated in HSE06 in a cell about twice as large, at one k-point. In gaps over 2 eV the levels moved by 0.3% of the gap on average, the relaxation energies by 1.5% of their mean and the barriers by 5% of theirs. In narrower gaps those were 1.3%, 7% and 27%, the last mostly in a few cases. Cross-sections typically moved under twofold, but at worst by over 10⁵ (in Ge). By the later, fuller set of those repeats, about one in nine distances between the minima, and one in seven Huang–Rhys factors, moved by 10% or more. Searching 26 crossings in all coordinates changed their barriers by about 20% of their mean, and lowered 5 by over 0.1 eV. In a small cell, VASP's HSE06 repeated 172 sums of the two relaxation energies to 0.3% of their mean in the wider gaps, and to 0.5% in the narrower. In one more it ended in another electronic state, and was 55% higher. A barrier that rests on an extended curve is rough. Searching 61 defects again, with three times the random moves, found a lower state at 7 of their 183 stable charges (4%).", "definitions": "Q is the mass-weighted distance along the straight line from the higher charge's minimum (x = 0) to the lower's (x = 1). A charge's relaxation energy is its energy at the other's structure above its own minimum. Its phonon energy is from the cell's curvature along Q about that minimum, and its Huang–Rhys factor counts the phonons in its relaxation. A barrier on the curves is the least classical energy at which the two states meet, with the carrier at its band's edge. Tunnelling or a crossing off the line can make a real activation energy far lower, and a repulsive centre's field adds to it. Marcus's is (released − λ)²/4λ, for the mean relaxation energy λ, where the two are within twofold. A capture is inverted if it releases more than the final charge's relaxation energy. Light's energies are vertical ones, between the level and that band's edge. They're given where they lie in the gap and both charges keep the carrier on the defect, and don't show that it glows. A width is at half height, for a Gaussian. It takes one vibration along the line for all those in the cell, and so is narrower than they would give wherever soft and stiff ones both take part. A cross-section is for direct capture by many phonons alone, into one final structure, and is the coefficient over √(3kT/m), with the density-of-states mass. It leaves out capture through excited or hydrogen-like states, other vibrations, Auger capture and light, so a real one can be far larger. The carrier is taken to be in its band, though many oxides trap holes by themselves. A host's atom between the sites, with an empty site beside it, has sometimes just swung aside by about 1 Å, with its bonds whole. A small v is a vacancy.", "notes_with_values_in_HSE06_unless_they_name_another_method": ["Some of these results are doubtful; see the notes after them."], "band_gap_eV": {"HSE06": 3.14, "DD-r²SCAN": 3.5, "HISS": 3.68, "r²SCAN": 2.61}, "level_above_valence_band_eV": {"HSE06": 1.91, "DD-r²SCAN": 2.1, "HISS": 2.3, "r²SCAN": 1.57}, "distance_between_the_minima_u½Å": {"HSE06": 0.8, "DD-r²SCAN": 0.81, "HISS": 0.84, "r²SCAN": 0.75}, "longest_move_of_an_atom_Å": {"HSE06": 0.07, "DD-r²SCAN": 0.08, "HISS": 0.08, "r²SCAN": 0.07}, "part_of_each_relaxation_energy_from_ions_beyond_the_cell_eV": 0.09, "states": [{"charge": 0, "net_spin_μB": 1, "structure_in_HSE06": "One Cl lies on a 4-fold site of C, with 3 Si at 2.25 to 2.28 Å. A 4-fold site of Si is empty, 1.60 Å from the Cl.", "relaxation_energy_eV": {"HSE06": 0.35, "DD-r²SCAN": 0.39, "HISS": 0.46, "r²SCAN": 0.27}, "phonon_energy_meV": {"HSE06": 60, "DD-r²SCAN": 63, "HISS": 66, "r²SCAN": 56}, "Huang_Rhys_factor": {"HSE06": 5.1, "DD-r²SCAN": 5.5, "HISS": 6.3, "r²SCAN": 4.0}}, {"charge": -1, "net_spin_μB": 0, "structure_in_HSE06": "One Cl lies 0.32 Å from a 4-fold site of C, with 3 Si at 2.26 to 2.29 Å. A 4-fold site of Si is empty, 1.56 Å from the Cl.", "relaxation_energy_eV": {"HSE06": 0.4, "DD-r²SCAN": 0.42, "HISS": 0.47, "r²SCAN": 0.34}, "phonon_energy_meV": {"HSE06": 65, "DD-r²SCAN": 67, "HISS": 69, "r²SCAN": 62}, "Huang_Rhys_factor": {"HSE06": 5.5, "DD-r²SCAN": 5.8, "HISS": 6.3, "r²SCAN": 4.7}}], "electron_capture": {"reaction": "Cl_C–v_Si(0) + e⁻ → Cl_C–v_Si(-1)", "centre": "neutral", "energy_released_eV": {"HSE06": 1.23, "DD-r²SCAN": 1.4, "HISS": 1.38, "r²SCAN": 1.04}, "Marcus's_barrier_eV": {"HSE06": 0.49, "DD-r²SCAN": 0.61, "HISS": 0.45, "r²SCAN": 0.44}, "emitted_light_eV": {"HSE06": 0.83, "DD-r²SCAN": 0.98, "HISS": 0.91, "r²SCAN": 0.7}, "its_width_at_0_K_eV": {"HSE06": 0.41, "DD-r²SCAN": 0.42, "HISS": 0.45, "r²SCAN": 0.39}, "absorbed_light_that_frees_the_carrier_eV": {"HSE06": 1.58, "DD-r²SCAN": 1.79, "HISS": 1.84, "r²SCAN": 1.32}, "doubts_on_the_cross_section": "In HSE06 the capture releases over three times its relaxation energy, where one vibration gives far too little, and other routes usually take over.", "direct_multiphonon_cross_section_at_300_K_cm²": {"HSE06": 1.4e-18, "DD-r²SCAN": 2.6e-19, "HISS": 9.7e-19, "r²SCAN": 4.1e-18}, "its_range_among_the_hybrids_in_decades": 0.7, "in_HSE06": {"coupling_eV_per_u½Å": 0.047, "coupling_taken_at": "Cl_C–v_Si(0)", "Sommerfeld_factor_at_300_K": 1.0, "coefficient_at_300_K_cm³_per_s": 2.7e-11, "cross_section_cm²": {"150 K": 1.2e-18, "450 K": 2.4e-18}, "its_activation_energy_near_300_K_eV": 0.02}}, "hole_capture": {"reaction": "Cl_C–v_Si(-1) + h⁺ → Cl_C–v_Si(0)", "centre": "attractive", "energy_released_eV": {"HSE06": 1.91, "DD-r²SCAN": 2.1, "HISS": 2.3, "r²SCAN": 1.57}, "barrier_rests_on_an_extended_curve_in": "HSE06, DD-r²SCAN, HISS and r²SCAN", "barrier_on_the_curves_eV": {"HSE06": "1.7 to over 2.5, by where the extension begins"}, "Marcus's_barrier_eV": {"HSE06": 1.57, "DD-r²SCAN": 1.76, "HISS": 1.8, "r²SCAN": 1.29}, "emitted_light_eV": {"HSE06": 1.56, "DD-r²SCAN": 1.71, "HISS": 1.84, "r²SCAN": 1.29}, "its_width_at_0_K_eV": {"DD-r²SCAN": 0.38, "HISS": 0.43, "r²SCAN": 0.31}, "absorbed_light_that_frees_the_carrier_eV": {"HSE06": 2.31, "DD-r²SCAN": 2.52, "HISS": 2.77, "r²SCAN": 1.91}, "doubts_on_the_cross_section": "An attractive centre often captures much faster through its hydrogen-like states.", "direct_multiphonon_cross_section_at_300_K_cm²": {"DD-r²SCAN": 2.7e-23, "HISS": 5.2e-23, "r²SCAN": 3.1e-21}, "its_range_among_the_hybrids_in_decades": 0.3, "in_HSE06": {"coupling_eV_per_u½Å": 0.055, "coupling_taken_at": "Cl_C–v_Si(0)", "Sommerfeld_factor_at_300_K": 13.0}}, "agreement_between_methods": {"the_level_lies": {"in the gap's upper half": "HSE06, DD-r²SCAN, HISS and r²SCAN"}, "the_lower_barrier_on_the_curves_is": {"the electron's": "DD-r²SCAN, HISS and r²SCAN"}, "the_electron's_capture_is": {"inverted": "HSE06, DD-r²SCAN, HISS and r²SCAN"}, "the_hole's_capture_is": {"inverted": "HSE06, DD-r²SCAN, HISS and r²SCAN"}, "range_of_λ_among_the_hybrids_as_percent_of_its_mean": 22}, "atoms_in_HSE06": {"orbital_that_takes_the_carrier": "By Löwdin's projections at x = 0.5 and one k-point, which can make like atoms differ, it has 57% on C3 (mostly p) and 8% on C2 (mostly p), and 4% on the half of the atoms that is furthest from the defect.", "bonds_and_near_distances_that_change_most_Å_from_0_to_-1": ["Si6–C3 1.844 → 1.779", "C3–Cl1 3.030 → 2.968", "C3–Si5 1.835 → 1.777", "Si4–C3 1.839 → 1.791", "Si6–C4 1.895 → 1.928", "C1–C2 3.350 → 3.380", "Si5–C6 1.875 → 1.904", "Si4–C5 1.882 → 1.907", "C2–Cl1 2.986 → 2.964"], "shortest_distances_between_a_vacancy's_neighbours_Å": ["C–Cl 2.97 → 2.95 (3.08 in the perfect crystal)", "C–Cl 2.99 → 2.96 (3.08 in the perfect crystal)", "C–Cl 3.03 → 2.97 (3.08 in the perfect crystal)", "C–C 3.35 → 3.38 (3.08 in the perfect crystal)", "C–C 3.38 → 3.37 (3.08 in the perfect crystal)", "C–C 3.37 → 3.38 (3.08 in the perfect crystal)"], "columns": "atom | place at x = 0, in Å from the defect's middle | move to x = 1, in Å | moments at x = 0 and 1, in μB | Bader charges likewise", "nearest_atoms": ["Cl1 | 0.65 0.38 -0.27 | -0.03 -0.03 0.02 | 0.02 0.00 | -0.87 -0.88", "C1 | -0.64 -0.36 2.30 | 0.01 -0.01 0.03 | 0.03 0.00 | -2.74 -2.76", "C2 | -0.65 -2.30 -0.43 | 0.01 -0.02 0.00 | 0.05 0.00 | -2.73 -2.76", "C3 | -2.37 0.61 -0.44 | 0.04 -0.01 0.00 | 0.54 0.00 | -2.28 -2.76", "Si1 | 0.88 2.53 0.38 | -0.02 -0.01 -0.01 | 0.00 0.00 | 2.84 2.83", "Si2 | 2.63 -0.53 0.38 | -0.02 0.01 -0.01 | 0.00 0.00 | 2.83 2.83", "Si3 | 0.86 0.49 -2.54 | -0.01 -0.01 0.01 | 0.00 0.00 | 2.82 2.81", "C4 | -0.67 -0.40 -2.92 | -0.01 0.00 -0.01 | 0.01 0.00 | -2.85 -2.86", "Si4 | -3.73 -0.40 0.28 | 0.05 0.04 -0.03 | 0.04 0.00 | 2.88 2.88", "Si5 | -2.20 2.28 0.30 | -0.02 -0.05 -0.04 | 0.05 0.00 | 2.88 2.88", "Si6 | -2.21 0.51 -2.27 | -0.01 0.01 0.06 | 0.05 0.00 | 2.87 2.87", "C5 | -3.73 -0.38 2.16 | 0.01 0.00 -0.01 | 0.00 0.00 | -2.86 -2.86", "C6 | -2.19 2.29 2.17 | 0.00 0.00 -0.01 | 0.00 0.00 | -2.87 -2.87"]}, "curves_in_HSE06": {"columns": "x | Q in u½Å | the cell's energy in eV above its own minimum, of Cl_C–v_Si(0) | of Cl_C–v_Si(-1). Brackets mark a point that the curve leaves out, as one charge's electrons are changing their state there or before it, and a dash one that wasn't obtained.", "points": ["-2.25 | -1.81 | 1.390 | 2.938", "-1.46 | -1.17 | 0.595 | 1.757", "-0.71 | -0.57 | 0.141 | 0.878", "0.00 | 0.00 | 0.000 | 0.311", "0.25 | 0.20 | 0.018 | 0.177", "0.50 | 0.40 | 0.070 | 0.079", "0.75 | 0.60 | 0.154 | 0.020", "1.00 | 0.80 | (0.262) | 0.000", "1.66 | 1.34 | (0.521) | 0.146", "2.34 | 1.88 | – | 0.609", "3.01 | 2.42 | – | 1.409", "3.70 | 2.98 | – | 2.609"]}, "host_crystal": {"primitive_cell_Å": ["3.0779 0.0000 0.0000", "-1.5390 2.6655 0.0000", "0.0000 0.0000 10.0772"], "supercell_matrix": [[0, 4, 0], [2, -1, -1], [-5, -2, 0]], "nearest_image_Å": 12.3, "means_over_directions_in_r²SCAN": {"optical_permittivity": 6.64, "static_permittivity": 10.0, "mean_longitudinal_optical_phonon_meV": 121}, "masses_of_one_band_and_valley_in_HSE06": {"electron": {"density_of_states": 0.35, "harmonic_mean": 0.34}, "hole": {"density_of_states": 1.6, "harmonic_mean": 0.68}}}, "notes_on_the_results": {"notes_with_values_in_HSE06_unless_they_name_another_method": ["In HSE06 the range of the hole's barrier includes an extension from a point at which two orbitals seem to mix, which tends to be too high.", "In HSE06 the carrier changes its orbital on the defect between the minima. The curves keep to one orbital, so barriers beyond that change are less sure."]}, "run_times": ["HSE06 relaxation and search for lower electronic states in our DFT code, 3 runs (159 atoms): 21 to 25 s each on one H100.", "HSE06 in our DFT code: both charges' relaxations, the points of both curves, and the searches for lower electronic states (159 atoms): 155 s on one H100.", "HSE06 relaxation of the perfect supercell, and band edges in the primitive cell, in our DFT code (160 atoms): 12 s on one H200.", "HSE06 electron–phonon couplings with the band edges in our DFT code (159 atoms): 90 s on one H100.", "DD-r²SCAN in our DFT code: both charges' relaxations, the points of both curves, and the searches for lower electronic states (159 atoms): 207 s on one H100.", "DD-r²SCAN relaxation of the perfect supercell, and band edges in the primitive cell, in our DFT code (160 atoms): 15 s on one H100.", "HISS in our DFT code: both charges' relaxations, the points of both curves, and the searches for lower electronic states (159 atoms): 206 s on one H100.", "HISS relaxation of the perfect supercell, and band edges in the primitive cell, in our DFT code (160 atoms): 33 s on one H200.", "r²SCAN in our DFT code: both charges' relaxations, the points of both curves, and the searches for lower electronic states (159 atoms): 930 s on 32 vCPUs (AMD EPYC 9755).", "r²SCAN relaxation of the perfect supercell, and band edges in the primitive cell, in our DFT code (160 atoms): 17 s on 32 vCPUs (AMD EPYC)."]}